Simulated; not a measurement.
{"series": "added F, on bare Nb(110)", "what_changes": "the coverage", "about": "These values are gathered from the members' own records, and the series may have further members that aren't given here. A pair of members is compared in the methods that have both. The methods disagree on it if two put it in opposite orders, each by more than any stated margin, and it's otherwise too close to tell if one is within that margin. Signs are counted likewise. A percentage is null where the mean size is within the margin. Agreement between methods doesn't show that they're right.", "quantities": [{"quantity": "the mean energy of 1/2 F₂(g) → F(surface), in eV", "methods_and_checks": ["r²SCAN+rVV10, on the lowest structures that a search on learned potentials and DFT's relaxations found. A mean or a change counts from the starting surface. RPBE and rev-vdW-DF2 are single points on the r²SCAN+rVV10 structures and lattice, and of those only rev-vdW-DF2 has dispersion. The cell keeps the untreated lattice, so a modified layer can be strained. Energies have no zero-point, thermal or spin–orbit terms, and none is a barrier. Against measurements, r²SCAN+rVV10 overbound atoms on metals by a mean 12% of their bonds (28% for halogens), where RPBE erred by 5%, and its shifts of levels were off by 38%. Both missed our marks."], "members": [{"member": "1.1 per nm², or 1/12 for each (1×1) cell of the unreconstructed face", "note": "The added atoms lie on the surface, and break none of its back bonds.", "r²SCAN+rVV10": -5.07, "RPBE": -4.32, "rev-vdW-DF2": -4.7}, {"member": "3.3 per nm², or 1/4 for each (1×1) cell of the unreconstructed face", "note": "The added atoms lie on the surface, and break none of its back bonds.", "r²SCAN+rVV10": -5.15, "RPBE": -4.4, "rev-vdW-DF2": -4.77}, {"member": "4.3 per nm², or 1/3 for each (1×1) cell of the unreconstructed face", "note": "The added atoms lie on the surface, and break none of its back bonds.", "r²SCAN+rVV10": -5.14, "RPBE": -4.38, "rev-vdW-DF2": -4.76}, {"member": "6.5 per nm², or 1/2 for each (1×1) cell of the unreconstructed face", "note": "The added atoms lie on the surface, and break none of its back bonds.", "r²SCAN+rVV10": -5.17, "RPBE": -4.4, "rev-vdW-DF2": -4.79}, {"member": "9.8 per nm², or 3/4 for each (1×1) cell of the unreconstructed face", "note": "The added atoms lie on the surface, and break none of its back bonds.", "r²SCAN+rVV10": -5.14, "RPBE": -4.37, "rev-vdW-DF2": -4.76}, {"member": "13.0 per nm², or 1 for each (1×1) cell of the unreconstructed face", "note": "The added atoms lie on the surface, and break none of its back bonds.", "r²SCAN+rVV10": -5.14, "RPBE": -4.35, "rev-vdW-DF2": -4.75}, {"member": "19.6 per nm², or 3/2 for each (1×1) cell of the unreconstructed face", "note": "Back bonds broken in the cell: 6. Added atoms that lie beneath a neighbour: 1. Atoms other than H, N, O, S and halogens that lie over 1.2 Å from the starting places that they best match: 1 Nb (up to 4.3 Å; 1 lifted by over 1.5 Å, and at most 3.9). A lifted Nb is in a nearly free NbF₅ molecule, as its one bond to the rest is 2.31 Å long, against 1.83 for its shortest.", "r²SCAN+rVV10": -4.66, "RPBE": -4.0, "rev-vdW-DF2": -4.33}, {"member": "26.1 per nm², or 2 for each (1×1) cell of the unreconstructed face", "note": "Back bonds broken in the cell: 11. Added atoms that lie beneath a neighbour: 3. Atoms other than H, N, O, S and halogens that lie over 1.2 Å from the starting places that they best match: 2 Nb (up to 4.3 Å; 2 lifted by over 1.5 Å, and at most 3.9).", "r²SCAN+rVV10": -4.48, "RPBE": -3.85, "rev-vdW-DF2": -4.18}], "agreement": {"margin": 0.03, "all methods": {"on_each_member's_sign": {"agree": 8, "disagree": 0}, "on_each_pair's_order": {"agree": 17, "disagree": 0, "too_close_to_tell": 11}}, "RPBE against r²SCAN+rVV10": {"on_each_member's_sign": {"agree": 8, "disagree": 0}, "on_each_pair's_order": {"agree": 17, "disagree": 0, "too_close_to_tell": 11}, "mean_difference": 0.735, "mean_absolute_difference_as_percent_of_the_mean_size": 14.7, "mean_absolute_difference_in_changes_between_members_as_percent_of_their_mean_size": 23.2}, "rev-vdW-DF2 against r²SCAN+rVV10": {"on_each_member's_sign": {"agree": 8, "disagree": 0}, "on_each_pair's_order": {"agree": 18, "disagree": 0, "too_close_to_tell": 10}, "mean_difference": 0.364, "mean_absolute_difference_as_percent_of_the_mean_size": 7.3, "mean_absolute_difference_in_changes_between_members_as_percent_of_their_mean_size": 12.1}}}, {"quantity": "the change of the work function, in eV", "methods_and_checks": [{"for": ["1.1 per nm², or 1/12 for each (1×1) cell of the unreconstructed face", "3.3 per nm², or 1/4 for each (1×1) cell of the unreconstructed face", "4.3 per nm², or 1/3 for each (1×1) cell of the unreconstructed face", "6.5 per nm², or 1/2 for each (1×1) cell of the unreconstructed face", "9.8 per nm², or 3/4 for each (1×1) cell of the unreconstructed face", "13.0 per nm², or 1 for each (1×1) cell of the unreconstructed face"], "about": "r²SCAN+rVV10, on the lowest structures that a search on learned potentials and DFT's relaxations found. A mean or a change counts from the starting surface. RPBE and rev-vdW-DF2 are single points on the r²SCAN+rVV10 structures and lattice, and of those only rev-vdW-DF2 has dispersion. The cell keeps the untreated lattice, so a modified layer can be strained. Energies have no zero-point, thermal or spin–orbit terms, and none is a barrier. Against measurements, r²SCAN+rVV10 overbound atoms on metals by a mean 12% of their bonds (28% for halogens), where RPBE erred by 5%, and its shifts of levels were off by 38%. Both missed our marks."}, {"for": ["19.6 per nm², or 3/2 for each (1×1) cell of the unreconstructed face", "26.1 per nm², or 2 for each (1×1) cell of the unreconstructed face"], "about": "r²SCAN+rVV10, on the lowest structures that a search on learned potentials and DFT's relaxations found. A mean or a change counts from the starting surface. RPBE and rev-vdW-DF2 are single points on the r²SCAN+rVV10 structures and lattice, and of those only rev-vdW-DF2 has dispersion. The cell keeps the untreated lattice, so a modified layer can be strained. Energies have no zero-point, thermal or spin–orbit terms, and none is a barrier. Against measurements, r²SCAN+rVV10 overbound atoms on metals by a mean 12% of their bonds (28% for halogens), where RPBE erred by 5%, and its shifts of levels were off by 38%. Both missed our marks. A rebuilt layer's shift of levels depends on the structure that its search ended in, which all the methods share. In 76 such layers a second search moved it by a mean 22% (0.24 eV) in r²SCAN+rVV10, and by up to 2 eV, with a change of sign. It moved 78 plain overlayers' shifts by a mean 4%, and seven of those by 0.05 to 0.5 eV."}], "members": [{"member": "1.1 per nm², or 1/12 for each (1×1) cell of the unreconstructed face", "r²SCAN+rVV10": -0.07, "RPBE": -0.06, "rev-vdW-DF2": -0.05}, {"member": "3.3 per nm², or 1/4 for each (1×1) cell of the unreconstructed face", "r²SCAN+rVV10": -0.22, "RPBE": -0.19, "rev-vdW-DF2": -0.14}, {"member": "4.3 per nm², or 1/3 for each (1×1) cell of the unreconstructed face", "r²SCAN+rVV10": -0.21, "RPBE": -0.17, "rev-vdW-DF2": -0.12}, {"member": "6.5 per nm², or 1/2 for each (1×1) cell of the unreconstructed face", "r²SCAN+rVV10": -0.19, "RPBE": -0.14, "rev-vdW-DF2": -0.07}, {"member": "9.8 per nm², or 3/4 for each (1×1) cell of the unreconstructed face", "r²SCAN+rVV10": -0.04, "RPBE": 0.02, "rev-vdW-DF2": 0.09}, {"member": "13.0 per nm², or 1 for each (1×1) cell of the unreconstructed face", "r²SCAN+rVV10": 0.35, "RPBE": 0.36, "rev-vdW-DF2": 0.41}, {"member": "19.6 per nm², or 3/2 for each (1×1) cell of the unreconstructed face", "r²SCAN+rVV10": 1.13, "RPBE": 1.14, "rev-vdW-DF2": 1.17}, {"member": "26.1 per nm², or 2 for each (1×1) cell of the unreconstructed face", "r²SCAN+rVV10": 0.77, "RPBE": 0.8, "rev-vdW-DF2": 0.82}], "agreement": {"margin": 0.03, "all methods": {"on_each_member's_sign": {"agree": 7, "disagree": 1}, "on_each_pair's_order": {"agree": 23, "disagree": 0, "too_close_to_tell": 5}}, "RPBE against r²SCAN+rVV10": {"on_each_member's_sign": {"agree": 7, "disagree": 0, "too_close_to_tell": 1}, "on_each_pair's_order": {"agree": 24, "disagree": 0, "too_close_to_tell": 4}, "mean_difference": 0.03, "mean_absolute_difference_as_percent_of_the_mean_size": 8.1, "mean_absolute_difference_in_changes_between_members_as_percent_of_their_mean_size": 4.0}, "rev-vdW-DF2 against r²SCAN+rVV10": {"on_each_member's_sign": {"agree": 7, "disagree": 1}, "on_each_pair's_order": {"agree": 23, "disagree": 0, "too_close_to_tell": 5}, "mean_difference": 0.0737, "mean_absolute_difference_as_percent_of_the_mean_size": 19.8, "mean_absolute_difference_in_changes_between_members_as_percent_of_their_mean_size": 8.2}}}, {"quantity": "the energy to take off Nb(g), in eV", "methods_and_checks": ["r²SCAN+rVV10. Each value is one local removal from the lowest structure that a search found, with ligands from within 5 Å. What stays behind was only relaxed, so a value is an upper bound, and can jump by several eV between members with the atom that was within reach and how well its hole heals. All the methods share those structures, so their agreement doesn't make such a jump a trend in etching. None has been checked against a measurement. RPBE and rev-vdW-DF2 are single points on the r²SCAN+rVV10 structures and lattice, and of those only rev-vdW-DF2 has dispersion. The cell keeps the untreated lattice, so a modified layer can be strained. Energies have no zero-point, thermal or spin–orbit terms, and none is a barrier."], "members": [{"member": "1.1 per nm², or 1/12 for each (1×1) cell of the unreconstructed face", "note": "Bonds cut: 6 Nb–Nb and 1 Nb–F.", "r²SCAN+rVV10": 7.83, "RPBE": 7.31, "rev-vdW-DF2": 8.39}, {"member": "3.3 per nm², or 1/4 for each (1×1) cell of the unreconstructed face", "note": "Bonds cut: 6 Nb–Nb and 1 Nb–F.", "r²SCAN+rVV10": 8.08, "RPBE": 7.52, "rev-vdW-DF2": 8.6}, {"member": "4.3 per nm², or 1/3 for each (1×1) cell of the unreconstructed face", "note": "Bonds cut: 6 Nb–Nb and 1 Nb–F.", "r²SCAN+rVV10": 7.82, "RPBE": 7.12, "rev-vdW-DF2": 8.31}, {"member": "6.5 per nm², or 1/2 for each (1×1) cell of the unreconstructed face", "note": "Bonds cut: 6 Nb–Nb and 1 Nb–F.", "r²SCAN+rVV10": 8.05, "RPBE": 7.35, "rev-vdW-DF2": 8.54}, {"member": "9.8 per nm², or 3/4 for each (1×1) cell of the unreconstructed face", "note": "Bonds cut: 6 Nb–Nb and 2 Nb–F.", "r²SCAN+rVV10": 8.36, "RPBE": 7.54, "rev-vdW-DF2": 8.8}, {"member": "13.0 per nm², or 1 for each (1×1) cell of the unreconstructed face", "note": "Bonds cut: 6 Nb–Nb and 3 Nb–F.", "r²SCAN+rVV10": 8.9, "RPBE": 7.95, "rev-vdW-DF2": 9.24}], "agreement": {"margin": 0.03, "all methods": {"on_each_member's_sign": {"agree": 6, "disagree": 0}, "on_each_pair's_order": {"agree": 12, "disagree": 0, "too_close_to_tell": 3}}, "RPBE against r²SCAN+rVV10": {"on_each_member's_sign": {"agree": 6, "disagree": 0}, "on_each_pair's_order": {"agree": 12, "disagree": 0, "too_close_to_tell": 3}, "mean_difference": -0.708, "mean_absolute_difference_as_percent_of_the_mean_size": 8.7, "mean_absolute_difference_in_changes_between_members_as_percent_of_their_mean_size": 41.7}, "rev-vdW-DF2 against r²SCAN+rVV10": {"on_each_member's_sign": {"agree": 6, "disagree": 0}, "on_each_pair's_order": {"agree": 13, "disagree": 0, "too_close_to_tell": 2}, "mean_difference": 0.473, "mean_absolute_difference_as_percent_of_the_mean_size": 5.8, "mean_absolute_difference_in_changes_between_members_as_percent_of_their_mean_size": 19.1}}}, {"quantity": "the energy to take off NbF₃(g), in eV", "methods_and_checks": ["r²SCAN+rVV10. Each value is one local removal from the lowest structure that a search found, with ligands from within 5 Å. What stays behind was only relaxed, so a value is an upper bound, and can jump by several eV between members with the atom that was within reach and how well its hole heals. All the methods share those structures, so their agreement doesn't make such a jump a trend in etching. None has been checked against a measurement. RPBE and rev-vdW-DF2 are single points on the r²SCAN+rVV10 structures and lattice, and of those only rev-vdW-DF2 has dispersion. The cell keeps the untreated lattice, so a modified layer can be strained. Energies have no zero-point, thermal or spin–orbit terms, and none is a barrier."], "members": [{"member": "3.3 per nm², or 1/4 for each (1×1) cell of the unreconstructed face", "note": "Bonds cut: 6 Nb–Nb and 9 Nb–F. It had none of its 3 ligands, and took 3 from other atoms.", "r²SCAN+rVV10": 7.64, "RPBE": 5.57, "rev-vdW-DF2": 7.1}, {"member": "4.3 per nm², or 1/3 for each (1×1) cell of the unreconstructed face", "note": "Bonds cut: 6 Nb–Nb and 8 Nb–F. It had 1 of its 3 ligands, and took 2 from other atoms. With the rest in its lowest known form it would be 7.45 eV in r²SCAN+rVV10.", "r²SCAN+rVV10": 7.62, "RPBE": 5.47, "rev-vdW-DF2": 7.06}, {"member": "6.5 per nm², or 1/2 for each (1×1) cell of the unreconstructed face", "note": "Bonds cut: 6 Nb–Nb and 8 Nb–F. It had 1 of its 3 ligands, and took 2 from other atoms. With the rest in its lowest known form it would be 7.78 eV in r²SCAN+rVV10.", "r²SCAN+rVV10": 8.0, "RPBE": 5.77, "rev-vdW-DF2": 7.4}, {"member": "9.8 per nm², or 3/4 for each (1×1) cell of the unreconstructed face", "note": "Bonds cut: 6 Nb–Nb and 7 Nb–F. It had 2 of its 3 ligands, and took 1 from other atoms. With the rest in its lowest known form it would be 7.39 eV in r²SCAN+rVV10.", "r²SCAN+rVV10": 8.04, "RPBE": 5.79, "rev-vdW-DF2": 7.46}, {"member": "13.0 per nm², or 1 for each (1×1) cell of the unreconstructed face", "note": "Bonds cut: 6 Nb–Nb and 6 Nb–F. It had 3 of its 3 ligands already. With the rest in its lowest known form it would be 7.91 eV in r²SCAN+rVV10.", "r²SCAN+rVV10": 8.15, "RPBE": 5.65, "rev-vdW-DF2": 7.46}, {"member": "19.6 per nm², or 3/2 for each (1×1) cell of the unreconstructed face", "note": "Bonds cut: 3 Nb–F. It had 3 of its 3 ligands already.", "r²SCAN+rVV10": 3.79, "RPBE": 3.96, "rev-vdW-DF2": 4.05}, {"member": "26.1 per nm², or 2 for each (1×1) cell of the unreconstructed face", "note": "Bonds cut: 3 Nb–F. It had 3 of its 3 ligands already.", "r²SCAN+rVV10": 4.81, "RPBE": 4.16, "rev-vdW-DF2": 4.78}], "agreement": {"margin": 0.03, "all methods": {"on_each_member's_sign": {"agree": 7, "disagree": 0}, "on_each_pair's_order": {"agree": 17, "disagree": 2, "too_close_to_tell": 2}}, "RPBE against r²SCAN+rVV10": {"on_each_member's_sign": {"agree": 7, "disagree": 0}, "on_each_pair's_order": {"agree": 17, "disagree": 2, "too_close_to_tell": 2}, "mean_difference": -1.67, "mean_absolute_difference_as_percent_of_the_mean_size": 25.0, "mean_absolute_difference_in_changes_between_members_as_percent_of_their_mean_size": 57.1}, "rev-vdW-DF2 against r²SCAN+rVV10": {"on_each_member's_sign": {"agree": 7, "disagree": 0}, "on_each_pair's_order": {"agree": 19, "disagree": 0, "too_close_to_tell": 2}, "mean_difference": -0.391, "mean_absolute_difference_as_percent_of_the_mean_size": 6.8, "mean_absolute_difference_in_changes_between_members_as_percent_of_their_mean_size": 20.2}}}, {"quantity": "the energy to take off NbF₅(g), in eV", "methods_and_checks": ["r²SCAN+rVV10. Each value is one local removal from the lowest structure that a search found, with ligands from within 5 Å. What stays behind was only relaxed, so a value is an upper bound, and can jump by several eV between members with the atom that was within reach and how well its hole heals. All the methods share those structures, so their agreement doesn't make such a jump a trend in etching. None has been checked against a measurement. RPBE and rev-vdW-DF2 are single points on the r²SCAN+rVV10 structures and lattice, and of those only rev-vdW-DF2 has dispersion. The cell keeps the untreated lattice, so a modified layer can be strained. Energies have no zero-point, thermal or spin–orbit terms, and none is a barrier."], "members": [{"member": "6.5 per nm², or 1/2 for each (1×1) cell of the unreconstructed face", "note": "Bonds cut: 13 Nb–F and 6 Nb–Nb. It had 2 of its 5 ligands, and took 3 from other atoms. With the rest in its lowest known form it would be 7.98 eV in r²SCAN+rVV10.", "r²SCAN+rVV10": 8.27, "RPBE": 5.23, "rev-vdW-DF2": 7.1}, {"member": "9.8 per nm², or 3/4 for each (1×1) cell of the unreconstructed face", "note": "Bonds cut: 6 Nb–Nb and 13 Nb–F. It had 2 of its 5 ligands, and took 3 from other atoms. With the rest in its lowest known form it would be 7.68 eV in r²SCAN+rVV10.", "r²SCAN+rVV10": 8.34, "RPBE": 5.22, "rev-vdW-DF2": 7.15}, {"member": "13.0 per nm², or 1 for each (1×1) cell of the unreconstructed face", "note": "Bonds cut: 6 Nb–Nb and 12 Nb–F. It had 3 of its 5 ligands, and took 2 from other atoms.", "r²SCAN+rVV10": 8.7, "RPBE": 5.32, "rev-vdW-DF2": 7.4}, {"member": "19.6 per nm², or 3/2 for each (1×1) cell of the unreconstructed face", "note": "Bonds cut: 1 Nb–F. It had 5 of its 5 ligands already.", "r²SCAN+rVV10": 0.79, "RPBE": -0.31, "rev-vdW-DF2": 0.52}, {"member": "26.1 per nm², or 2 for each (1×1) cell of the unreconstructed face", "note": "Bonds cut: 2 Nb–F. It had 5 of its 5 ligands already.", "r²SCAN+rVV10": 1.18, "RPBE": 0.03, "rev-vdW-DF2": 0.88}], "agreement": {"margin": 0.03, "all methods": {"on_each_member's_sign": {"agree": 3, "disagree": 1, "too_close_to_tell": 1}, "on_each_pair's_order": {"agree": 9, "disagree": 0, "too_close_to_tell": 1}}, "RPBE against r²SCAN+rVV10": {"on_each_member's_sign": {"agree": 3, "disagree": 1, "too_close_to_tell": 1}, "on_each_pair's_order": {"agree": 9, "disagree": 0, "too_close_to_tell": 1}, "mean_difference": -2.36, "mean_absolute_difference_as_percent_of_the_mean_size": 43.2, "mean_absolute_difference_in_changes_between_members_as_percent_of_their_mean_size": 28.4}, "rev-vdW-DF2 against r²SCAN+rVV10": {"on_each_member's_sign": {"agree": 5, "disagree": 0}, "on_each_pair's_order": {"agree": 10, "disagree": 0}, "mean_difference": -0.846, "mean_absolute_difference_as_percent_of_the_mean_size": 15.5, "mean_absolute_difference_in_changes_between_members_as_percent_of_their_mean_size": 12.8}}}]}